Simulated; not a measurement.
{"formula": "MoSe2", "space_group": "P6_3/mmc", "property": "self-trapping of a carrier as a small polaron", "of": {"carrier": "electron"}, "method": {"name": "r²SCAN+rVV10 supercell at one k-point, searched from several distortions in PBEsol, with the carrier's self-interaction avoided by taking its energy from an orbital of the distorted, neutral cell and its forces from a run with a twentieth of it", "program": "VASP 6.6.1, with our DFT code for the permittivities", "known_error": "In 34 cases in oxides and halides, of which only three were free holes, it agreed with measurement on whether a carrier traps itself."}, "notes": ["A starting distortion around a single atom was calculated for Mo, and for no other element.", "The remaining notes are on the crystal's structure and ground state.", "A real form can lie above another if it is made at high pressure or temperature. DFT can also misrank two forms, as r²SCAN puts rutile above anatase, and hcp Co above bcc."], "caution": "Some of these results are doubtful; see the notes after them.", "structure": {"cell": {"a": 3.309, "c": 13.224}, "sites": [["Mo", "2b", 0, 0, 0.25], ["Se", "4f", "1/3", "2/3", 0.1248]], "relaxed_in": "r²SCAN+rVV10", "starting_structure": "a calculated one from the Materials Project"}, "values": {"trapping_energy_eV": 0.0}, "ground_state": {"method": "r²SCAN+rVV10", "program": "our DFT code", "energy_above_hull_meV_per_atom": 6, "magnetic_order": "none"}, "notes_on_the_results": {"notes": ["The perfect crystal gains by a distortion that a defect or a carrier set off in another calculation, so it is probably unstable at 0 K, and these numbers are for the undistorted form.", "The supercell has 54 atoms, and its images lie 9.9 Å apart. In that cell, at one mean-value k-point, away from Γ, VASP relaxed two starting distortions with PBEsol, in which none bound the electron, and then the likeliest of them with r²SCAN+rVV10. In r²SCAN+rVV10, at that k-point, the undistorted cell's lowest empty orbital is 78% on Mo and 22% on Se, counting only what lies within spheres about the atoms, which would miss much of it if it is s-like.", "No self-trapped electron was found. From the likeliest starting structure it spread too far to count as localised in both functionals, even when the forces that it exerts on the atoms were artificially increased. So the trapping energy is given as 0. A large polaron, wider than the cell, isn't ruled out.", "The remaining notes are on the crystal's structure and ground state.", "The crystal lies 6 meV per atom above another structure of this formula, one from the Materials Project in space group R3m.", "At its size, the gap in r²SCAN+rVV10 is typically 20 to 40% too narrow, by our tests, and can be under half the real one."]}, "run_times": {"this_property": ["Our DFT code, r²SCAN single point, 2 runs (6 atoms): 4 s (98 k-points) and 5 s (363 k-points) on 4 vCPUs (Intel Xeon).", "Our DFT code, r²SCAN single point with band energies, 3 runs (6 atoms, 98 k-points): from 3 s (bands at 22 k-points) to 7 s (bands at 70 k-points) on 4 vCPUs (Intel Xeon 6975P-C), summing to 13 s.", "Our DFT code, r²SCAN DFPT Γ-point phonons, permittivity and Born charges with their ground state (6 atoms, 128 k-points, 128-point k-mesh for the density and further k-points of its own for the field's response): 53 s on 4 vCPUs (AMD EPYC)."]}}